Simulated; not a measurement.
{"formula": "PdSnTe", "space_group": "Pbca", "property": "electric field gradients and quadrupole couplings", "method": {"name": "r²SCAN", "program": "our DFT code", "known_error": "In our tests on 74 crystals, 83 quadrupole couplings of various elements lay typically 10% from the measured ones, and within 25% four times in five, though small ones can be far off."}, "notes": ["The gradients are for atoms at rest. Vzz is the tensor's principal value of largest size. A coupling is the size of eQVzz/h, for the isotope's tabulated quadrupole moment Q (Stone, IAEA, INDC(NDS)-0833, 2021).", "Spin–orbit coupling is left out, which can move the gradients at and beside Sn and Te. In our tests it moved some heavy elements' by next to nothing, and Bi's in Bi₂Se₃ by over half.", "The gradient at Pd is what is left of large parts that cancel. In our repeats of gradients over 0.3 × 10²¹ V/m² that passed our other checks, our DFT code's and VASP's sizes differed by over a quarter at 3 of 36 sites of Pd and 12 of 55 of Pt."], "caution": "Some of these results are doubtful; see the notes after them.", "structure": {"cell": {"a": 6.615, "b": 6.662, "c": 13.059}, "sites": [["Pd", "8c", 0.0041, 0.179, 0.1272], ["Sn", "8c", 0.1403, 0.6796, 0.564], ["Te", "8c", 0.1261, 0.0558, 0.3225]], "relaxed_in": "r²SCAN", "starting_structure": "a calculated one from the Alexandria database"}, "values": {"sites": {"Pd": {"Vzz_1e21_V_per_m2": -1.51, "asymmetry": 0.71, "Vzz_axis": "towards a neighbouring Sn", "isotope": "105Pd", "quadrupole_coupling_size_MHz": 24.1, "highest_NQR_line_MHz": 6.69}, "Sn": {"Vzz_1e21_V_per_m2": 13.3, "asymmetry": 0.99}, "Te": {"Vzz_1e21_V_per_m2": 3.94, "asymmetry": 0.74}}}, "ground_state": {"method": "r²SCAN", "program": "our DFT code", "energy_above_hull_meV_per_atom": 0, "magnetic_order": "none"}, "notes_on_the_results": {"notes": ["By Löwdin's projections, Pd's d orbitals hold 9.26 electrons, and dxy + dx²−y² − (dxz + dyz)/2 − dz² is +0.01, with z along the axis of Vzz. These counts move charge from anions to cations, so they compare only between sites with like neighbours, and to about 0.03 electron. A positive imbalance makes Vzz more positive, but uneven p orbitals, which aren't counted, often outweigh it.", "At Sn and Te, a coarser mesh of k-points may change the gradient by up to a quarter, or by 0.04 × 10²¹ V/m² where it is small.", "Where the asymmetry is near 1, Vzz's sign and axis say little.", "The remaining notes are on the crystal's structure and ground state.", "An estimate puts this formula's other structure higher. It rests on a stored DFT result in our DFT code's r²SCAN+rVV10, shifted by a fit to the scale of our DFT code's r²SCAN. Only the shift depends on a structure that a learned potential relaxed."]}, "run_times": {"this_property": ["Our DFT code, r²SCAN single point with electric field gradients, 2 runs (24 atoms): 31 s (180 k-points) and 51 s (392 k-points) on 16 vCPUs (Intel Xeon).", "Our DFT code, r²SCAN single point (24 atoms, 180 k-points): 30 s on 16 vCPUs (AMD EPYC).", "Together these used 30 vCPU-minutes."]}}